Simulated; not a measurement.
{"formula": "Ba2Pd5Cu5", "space_group": "Pmmm", "property": "relaxed structure and formation energy", "method": {"name": "r²SCAN", "program": "dft", "known_error": "On alloys and other crystals with few anions or none in our tests, it missed measured formation enthalpies by 0.05 eV per atom and volumes by 1.5% on average. Its competing phases and elements may have used any of our builds. Put on one zero, their energies agreed within 0.13 meV per atom in nine of ten, but about one magnetic run in fifty ended in another state."}, "notes": ["A learned potential took the relaxation's first steps, and DFT finished it. No distortion of lower symmetry was looked for, except any that an order of spins or orbitals brings, so the crystal may be unstable against one.", "The hull is built from a list of measured and predicted phases of these elements, in the same method. Most of those were relaxed by a learned potential and then loosely by DFT, which in a few left the potential's cell as it was.", "In our tests the cohesive energies of 22 transition metals missed by 0.4 eV per atom on average, and a compound carries its elements' errors in proportion.", "The states at the Fermi level are averaged over about 0.1 eV.", "A label such as Ba1 counts that element's sites, in the structure's order.", "The formation energy is relative to bcc Ba, fcc Pd (ferromagnetic in r²SCAN, unlike the real metal; the moments lower that metal by about 10 meV per Pd atom) and fcc Cu.", "Our list of phases has no other structure of this formula, so none was compared."], "structure": {"cell": {"a": 4.242, "b": 5.306, "c": 9.534}, "sites": [["Ba", "1a", 0, 0, 0], ["Ba", "1g", 0, 0.5, 0.5], ["Pd", "1d", 0.5, 0, 0.5], ["Pd", "2q", 0, 0, 0.3162], ["Pd", "2r", 0, 0.5, 0.165], ["Cu", "1f", 0.5, 0.5, 0], ["Cu", "4v", 0.5, 0.2525, 0.2462]], "relaxed_in": "r²SCAN", "before_relaxation": {"source": "a calculated one from the Alexandria database", "space_group": "Pmmm", "cell": {"a": 4.285, "b": 5.406, "c": 9.647}, "sites": [["Ba", "1a", 0, 0, 0], ["Ba", "1g", 0, 0.5, 0.5], ["Pd", "1d", 0.5, 0, 0.5], ["Pd", "2q", 0, 0, 0.3179], ["Pd", "2r", 0, 0.5, 0.1657], ["Cu", "1f", 0.5, 0.5, 0], ["Cu", "4v", 0.5, 0.2524, 0.2472]]}}, "values": {"formation_energy_eV_per_atom": -0.285, "energy_above_hull_meV_per_atom": 73, "cohesive_energy_eV_per_atom": 3.96, "band_gap_eV": 0.0, "states_at_fermi_level_per_eV_per_atom": 0.27, "unenhanced_sommerfeld_coefficient_mJ_per_K2_per_mol_of_atoms": 0.63, "density_g_per_cm3": 8.7, "volume_Å3_per_atom": 17.88, "magnetic_order": "none", "dimensions_of_bonding": 3, "is_polar": false, "nearest_neighbours_Å": {"Pd–Cu": 2.6, "Pd–Pd": 2.75, "Ba–Pd": 3.02}, "neighbours": {"Ba1": "6 Pd (2 at 3.02 and 4 at 3.08 Å) and 12 Cu (4 at 3.40 and 8 at 3.44 Å)", "Ba2": "10 Pd (4 at 3.18, 2 at 3.19 and 4 at 3.40 Å) and 8 Cu at 3.48 Å", "Pd1": "4 Pd at 2.75 Å, 4 Cu at 2.77 Å and 4 Ba at 3.40 Å [distorted icosahedron]", "Pd2": "4 Cu at 2.60 Å, 4 Pd (2 at 2.75 and 2 at 3.02 Å) and 3 Ba (1 at 3.02 and 2 at 3.18 Å)", "Pd3": "6 Cu (4 at 2.61 and 2 at 2.64 Å), 3 Pd (2 at 3.02 and 1 at 3.15 Å) and 3 Ba (2 at 3.08 and 1 at 3.19 Å)", "Cu1": "4 Pd at 2.64 Å, 4 Cu at 2.69 Å and 4 Ba at 3.40 Å [icosahedron]", "Cu2": "5 Pd (2 at 2.60, 2 at 2.61 and 1 at 2.77 Å), 3 Cu (1 at 2.63, 1 at 2.68 and 1 at 2.69 Å) and 4 Ba (2 at 3.44 and 2 at 3.48 Å) [icosahedron]"}, "lowest_mixture_of_other_formulas": [{"formula": "BaPd2", "space_group": "Fd-3m", "share_of_atoms": 0.5, "formation_energy_eV_per_atom": -0.648, "structure_is_from": "the Materials Project"}, {"formula": "PdCu3", "space_group": "P4/mmm", "share_of_atoms": 0.333, "formation_energy_eV_per_atom": -0.102, "structure_is_from": "the Materials Project"}, {"formula": "Cu", "share_of_atoms": 0.167}], "energy_above_that_mixture_meV_per_atom": 73}, "notes_on_the_results": {"notes": ["No lower state came from starting with parallel spins."]}, "run_times": {"relaxation_and_ground_state": ["The learned potential PET-MAD, first guess at the structure, which DFT may not use (12 atoms): 13 s on 4 vCPUs (Intel Xeon).", "r²SCAN single point, 4 runs (12 atoms): from 26 s (168 k-points, light settings) to 57 s (168 k-points, spin-polarised, light settings) on 4 vCPUs (Intel Xeon), summing to 2.8 min.", "r²SCAN single point (12 atoms, 432 k-points): 14 s on 16 vCPUs (Intel Xeon).", "r²SCAN relaxation (12 atoms, 180 k-points, 5 steps): 13 s on 16 vCPUs (Intel Xeon).", "r²SCAN single point with band energies (12 atoms, 210 k-points, bands at 210 k-points): 24 s on 16 vCPUs (Intel Xeon).", "Together these used 26 vCPU-minutes."]}}